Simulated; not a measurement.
{"formula": "Ag6InGa", "space_group": "P4/mmm", "property": "electric field gradients and quadrupole couplings", "method": {"name": "r²SCAN", "program": "dft", "known_error": "In our tests on 74 crystals, 83 quadrupole couplings of various elements lay typically 10% from the measured ones, and within 25% four times in five, though small ones can be far off."}, "notes": ["The gradients are for atoms at rest. Vzz is the tensor's principal value of largest size. A coupling is the size of eQVzz/h, for the isotope's tabulated quadrupole moment Q (Stone, IAEA, INDC(NDS)-0833, 2021). A site's number counts its element's sites in the structure's order.", "Spin–orbit coupling is left out, which can move the gradients at and beside In. In our tests it moved some heavy elements' by next to nothing, and Bi's in Bi₂Se₃ by over half."], "caution": "Some of these results are doubtful; see the notes after them.", "structure": {"cell": {"a": 4.211, "c": 7.962}, "sites": [["Ag", "1a", 0, 0, 0], ["Ag", "1b", 0, 0, 0.5], ["Ag", "4i", 0, 0.5, 0.2587], ["In", "1c", 0.5, 0.5, 0], ["Ga", "1d", 0.5, 0.5, 0.5]], "relaxed_in": "r²SCAN", "starting_structure": "a calculated one from the Alexandria database"}, "values": {"sites": {"Ag1": {"Vzz_1e21_V_per_m2": -2.47, "asymmetry": 0.0}, "Ag2": {"Vzz_1e21_V_per_m2": -2.34, "asymmetry": 0.0}, "Ag3": {"Vzz_1e21_V_per_m2": -3.49, "asymmetry": 0.15}, "In": {"Vzz_1e21_V_per_m2": 1.23, "asymmetry": 0.0, "isotope": "115In", "quadrupole_coupling_size_MHz": 23.0, "highest_NQR_line_MHz": 3.83}, "Ga": {"Vzz_1e21_V_per_m2": 0.76, "asymmetry": 0.0, "Vzz_axis": "along c", "isotope": "69Ga", "quadrupole_coupling_size_MHz": 3.14, "highest_NQR_line_MHz": 1.57}}}, "ground_state": {"method": "r²SCAN", "program": "dft", "energy_above_hull_meV_per_atom": 29, "magnetic_order": "none"}, "notes_on_the_results": {"notes": ["By Löwdin's projections, Ga's p orbital along the axis of Vzz holds 0.84 electrons, and the two across it 0.90 each on average. These counts move charge from anions to cations, so they compare only between sites with like neighbours, and to about 0.03 electron. In our tests an imbalance of under 0.2 electron followed the gradient poorly.", "At Ag1, Ag2, Ag3 and In, a coarser mesh of k-points may change the gradient by up to a quarter, or by 0.04 × 10²¹ V/m² where it is small."]}, "run_times": {"this_property": ["r²SCAN single point with electric field gradients (8 atoms, 2,744 k-points): 16 s on 16 vCPUs (AMD EPYC).", "r²SCAN single point with electric field gradients (8 atoms, 1,280 k-points): 23 s on 4 vCPUs (AMD EPYC).", "r²SCAN single point (8 atoms, 576 k-points): 25 s on 4 vCPUs (AMD EPYC).", "Together these used 7.5 vCPU-minutes."]}}